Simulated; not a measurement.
{"formula": "Ni2TiAl", "space_group": "Fm-3m", "property": "relaxed structure and ground state", "method": {"name": "vdW-DF-cx", "program": "VASP 6.6.1", "in_general": "The crystal is relaxed with density functional theory in VASP, a plane-wave PAW code, using vdW-DF-cx, a nonlocal van der Waals functional, with spin. DFT starts from a learned potential's guess (PET-MAD or PET-OMat) where that lies near the starting structure, and from the starting structure too where the guess goes far. A few collinear magnetic orders are tried wherever a moment survives, and the relaxation keeps the starting symmetry unless such an order lowers it. All this is at 0 K, for perfectly ordered crystals, without zero-point energy, spin–orbit coupling or a Hubbard U. VASP gives the energies, forces and stresses, and our own optimiser moves the atoms and the cell, with the stress corrected for the finite cutoff."}, "values": {"volume_Å3_per_atom": 12.45, "density_g_per_cm3": 6.41, "formation_energy_eV_per_atom": -0.635, "band_gap_eV": 0.0, "magnetic_order": "none"}, "structure": {"cell": {"a": 5.841}, "sites": [["Ni", "8c", 0.25, 0.25, 0.25], ["Ti", "4a", 0, 0, 0], ["Al", "4b", 0.5, 0.5, 0.5]], "relaxed_in": "vdW-DF-cx", "starting_structure": "a calculated one from the Materials Project", "before_relaxation": {"space_group": "Fm-3m", "cell": {"a": 5.845}, "sites": [["Ni", "8c", 0.25, 0.25, 0.25], ["Ti", "4a", 0, 0, 0], ["Al", "4b", 0.5, 0.5, 0.5]]}}, "notes_on_the_results": {"notes": ["Relaxed Ni₂TiAl: space group Fm-3m, 4 atoms in the primitive cell, 12.45 Å³ per atom, 6.41 g/cm³", "Neighbours: Ni has 4 Ti at 2.53 Å, 4 Al at 2.53 Å and 6 Ni at 2.92 Å. Ti has 8 Ni at 2.53 Å and 6 Al at 2.92 Å. Al has 8 Ni at 2.53 Å and 6 Ti at 2.92 Å.", "Formation energy: −0.635 eV per atom, from ferromagnetic fcc Ni (space group Fm-3m), ω-Ti (space group P6/mmm; vdW-DF-cx puts this form 14 meV per atom lower than hcp Ti) and fcc Al (space group Fm-3m).", "Magnetism: no moments. No lower state came from starting with parallel or opposed spins.", "Band gap (vdW-DF-cx): none, so it is a metal. The density of states at the Fermi level, averaged over about 0.1 eV, is 0.88 per eV per atom."]}, "run_times": {"this_calculation": ["VASP, vdW-DF-cx single point, 15 runs (light settings): from 26 s (4 atoms, 8×8×8 k-mesh) to 5.9 min (8 atoms, 256 k-points, spin-polarised) on 16 vCPUs, summing to 24 min.", "The learned potential PET-OMat, finite-difference Hessian to precondition DFT's relaxation, 2 runs (4 atoms): 9 to 10 s each on 4 vCPUs (Intel Xeon).", "VASP, vdW-DF-cx relaxation, 2 runs (4 atoms, 3 steps): 2.2 min (13×13×13 k-mesh) and 2.7 min (7×7×7 k-mesh) on 16 vCPUs (AMD EPYC).", "VASP, vdW-DF-cx single point with band energies (4 atoms, 1,024 k-points, bands at 96 k-points): 44 s on 16 vCPUs (Intel Xeon).", "Together these used 8.0 vCPU-hours."]}}